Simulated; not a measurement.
{"reaction": "Co(CO)3(NO) → Co(CO)3 + NO", "what": "Loss of NO from tricarbonyl(nitrosyl)cobalt as a neutral molecule, in the gas", "ligands": {"CO": "carbonyl", "NO": "nitrosyl"}, "about": "Each species is calculated as one uncharged molecule in vacuum, in its lowest form found, whatever its form in a real solid, liquid or vapour. Molecules are chosen to fill series, and some have never been made.", "series": ["Loss of NO from M(CO)3(NO) as a neutral molecule, in the gas"], "method": {"program": "The DFT code, in Gaussian basis sets, with all electrons and scalar relativity (X2C).", "structures": "Shapes, conformers and spins were searched with the learned potential OrbMol-v2. The lowest few of each spin were then relaxed in PBE0-D3(BJ), which also gave the harmonic vibrations. That used x2c-TZVPPall on C and H, and the energies' basis on other atoms.", "energies": "Single points on those structures, each with a search for lower electronic states, in x2c-TZVPPall (quadruple zeta from K on) with added diffuse functions, and with no counterpoise correction. Open shells are unrestricted, and so is a singlet where that lowers it. Each species has the spin that is lowest in ωB97M-V, which is the main method. ωB97M(2) is a double hybrid. Its second-order term can fail badly for a partly filled d shell, above all in the first row.", "CCSD(T)": "On restricted Hartree–Fock orbitals, in x2c-TZVPPall, plus MP2's change on going to x2c-QZVPPall with added diffuse functions. Hf to Hg instead have cc-pwCVTZ-PP and cc-pwCVQZ-PP, with core potentials. The valence is correlated, with any shells just under it, and the rest is frozen. It isn't extrapolated to a complete basis. Where CCSD(T)'s reference wasn't Hartree–Fock's lowest determinant, both runs of MP2 kept that reference, by maximum overlap. ", "thermal_terms": "An ideal gas at 1 bar, of rigid rotors with PBE0-D3(BJ)'s unscaled harmonic vibrations. The entropy of modes under about 100 cm⁻¹ is damped by Grimme's formula. Only one conformer counts, so entropies and free energies of floppy molecules are rough. All the methods share these terms, and the spin–orbit shift.", "charges_and_bond_orders": "Intrinsic charges and spin populations come from the DFT code's own form of intrinsic atomic orbitals, and bond orders are Wiberg–Mayer indices in similar orbitals.", "spin_orbit_coupling": "Only degenerate radicals' first-order lowering is counted, from their PBE0 orbitals, or for a free atom from the DFT code's built-in PBE atom."}, "check_against_measurements": "This reaction counts as unchecked, as the check had too few cases like it. On 25 measured binding enthalpies of neutral ligands (mostly CO on transition metals, and amines and ethers on group 13), ωB97M-V is off by a mean of 13 kJ/mol (12%), and misses the marks that were set beforehand.", "check_of_the_search": "Of 139 random reactions that were searched again, with 2.5 times the effort and other random starts, 0 of 263 species and 2 of 32 saddles came out over 4 kJ/mol lower. The largest fall in a barrier was 41 kJ/mol (13%). The reaction enthalpies moved by a mean of 0.1 kJ/mol (0.04%). That leaves out 1 whose repeat hadn't ended.", "doubts": ["Some of these results are doubtful; see the notes after them."], "products_less_reactants": {"enthalpy_at_298_K_kJ_per_mol": {"ωB97M-V": 151.4, "PBE0-D3(BJ)": 180.5, "r²SCAN-D4": 264.5, "ωB97M(2)": 322.4, "CCSD(T)": 246.4}, "agreement": "The 5 values agree on its sign. They span 171 kJ/mol, or 113% of ωB97M-V's.", "its_parts_kJ_per_mol": {"ωB97M-V electronic energy": 159.6, "spin–orbit shift": -0.7, "PBE0-D3(BJ) zero-point energy": -11.3, "heating to 298 K": 3.8}, "PBE0-D3(BJ)_entropy_at_298_K_J_per_mol_K": 171, "ωB97M-V_Gibbs_energy_at_1_bar_kJ_per_mol": {"298 K": 100, "500 K": 65, "700 K": 29}, "D3(BJ)_dispersion's_part_of_PBE0's_value_kJ_per_mol": 7.4}, "the_broken_bond_in_PBE0-D3(BJ)": {"ligand": "NO", "distances_Å": {"Co–N": 1.649}, "bond_order": 1.01, "relaxed_force_constant_N_per_m": 330, "ligand's_intrinsic_charge_e": -0.24, "ligand's_Bader_charge_e": -0.31, "electronic_energy_to_part_the_unrelaxed_fragments_kJ_per_mol": 259, "their_relaxation_afterwards_kJ_per_mol": {"the rest": -70, "the ligand": 0}}, "ceilings_on_the_rate": {"method": "A rough ceiling, as no path was searched: the equilibrium constant, times the rate at which the two products would rejoin if every collision of hard spheres 5 Å across did so, and at most kT/h. A barrier to rejoining, a change of spin or the need to line up makes the real rate lower, perhaps by powers of ten. It's the forward rate alone, in the high-pressure limit, so a small molecule at a reactor's pressure can be far slower, and a surface far faster. The rates aren't checked against measurements, and an error of 10 kJ/mol changes one 8-fold at 300 °C. The methods share their entropies, whose error can be tenfold too, and isn't in the spread.", "200 °C": {"log10_of_the_rate_per_s": {"ωB97M-V": 2.2, "PBE0-D3(BJ)": -1.0, "r²SCAN-D4": -10.3, "ωB97M(2)": -16.7, "CCSD(T)": -8.3}, "spread_across_methods_in_powers_of_ten": 18.9, "in_ωB97M-V": {"set_by": "the products' parting", "ΔH_kJ_per_mol": 151, "log10_of_the_prefactor_of_exp(−ΔH/RT)_per_s": 18.9}}, "300 °C": {"log10_of_the_rate_per_s": {"ωB97M-V": 5.1, "PBE0-D3(BJ)": 2.5, "r²SCAN-D4": -5.2, "ωB97M(2)": -10.5, "CCSD(T)": -3.5}, "spread_across_methods_in_powers_of_ten": 15.6, "in_ωB97M-V": {"set_by": "the products' parting", "ΔH_kJ_per_mol": 150, "log10_of_the_prefactor_of_exp(−ΔH/RT)_per_s": 18.8}}, "400 °C": {"log10_of_the_rate_per_s": {"ωB97M-V": 7.2, "PBE0-D3(BJ)": 4.9, "r²SCAN-D4": -1.6, "ωB97M(2)": -6.1, "CCSD(T)": -0.2}, "spread_across_methods_in_powers_of_ten": 13.3, "in_ωB97M-V": {"set_by": "the products' parting", "ΔH_kJ_per_mol": 149, "log10_of_the_prefactor_of_exp(−ΔH/RT)_per_s": 18.7}}}, "species": [{"species": "Co(CO)3(NO)", "name": "tricarbonyl(nitrosyl)cobalt", "formula": "C3CoNO4", "spin": "singlet", "⟨S²⟩_in_ωB97M-V": 0.511, "starts_relaxed": {"by the learned potential": 16, "by DFT, until clearly higher": 1}, "in_PBE0-D3(BJ)": {"bonds_to_the_centre": [{"ligand": "CO", "count": 3, "distances_Å": {"Co–C": 1.802}, "bond_order": 0.66, "relaxed_force_constant_N_per_m": 229, "ligand's_intrinsic_charge_e": -0.15}, {"ligand": "NO", "count": 1, "distances_Å": {"Co–N": 1.649}, "bond_order": 1.01, "relaxed_force_constant_N_per_m": 330, "ligand's_intrinsic_charge_e": -0.24}], "angles_degrees": {"C–Co–C": [102], "C–Co–N": [116]}, "centre's_charge_e": {"intrinsic": 0.7, "Bader": 0.7}, "centre's_intrinsic_spin_population": 0.79, "dipole_moment_D": 0.15, "highest_filled_level_eV": -7.12, "orbital_gap_eV": 5.08, "zero_point_energy_kJ_per_mol": 85.8, "entropy_at_298_K_J_per_mol_K": 400, "strongest_harmonic_infrared_bands_[cm⁻¹,km/mol]": [[499, 56], [593, 115], [1935, 1392], [2138, 1946], [2191, 271]], "atoms_Å": "Co 0.000 0.000 0.000; C 1.402 -0.715 -0.878; O 2.299 -1.150 -1.419; C -1.084 0.484 -1.357; O -1.766 0.812 -2.201; C -0.827 -1.466 0.645; O -1.347 -2.377 1.077; N 0.349 1.175 1.103; O 0.588 1.993 1.874"}}, {"species": "Co(CO)3", "name": "tricarbonylcobalt", "formula": "C3CoO3", "spin": "doublet", "⟨S²⟩_in_ωB97M-V": 0.805, "starts_relaxed": {"by the learned potential": 16, "by DFT, until clearly higher": 5}, "in_PBE0-D3(BJ)": {"bonds_to_the_centre": [{"ligand": "CO", "count": 3, "distances_Å": {"Co–C": 1.806}, "bond_order": 0.74, "relaxed_force_constant_N_per_m": 245, "ligand's_intrinsic_charge_e": -0.21}], "angles_degrees": {"C–Co–C": [120]}, "centre's_charge_e": {"intrinsic": 0.63, "Bader": 0.65}, "centre's_intrinsic_spin_population": 1.31, "dipole_moment_D": 0.0, "highest_filled_level_eV": -6.58, "orbital_gap_eV": 3.7, "zero_point_energy_kJ_per_mol": 62.4, "entropy_at_298_K_J_per_mol_K": 361, "strongest_harmonic_infrared_bands_[cm⁻¹,km/mol]": [[486, 148], [498, 3], [523, 84], [2099, 3014]], "atoms_Å": "Co 0.000 0.000 0.000; C 0.825 -1.053 -1.214; O 1.346 -1.716 -1.978; C 0.044 1.796 -0.185; O 0.071 2.928 -0.302; C -0.869 -0.743 1.398; O -1.418 -1.211 2.278"}}, {"species": "NO", "name": "nitric oxide", "formula": "NO", "smiles": "[N]=O", "spin": "doublet", "⟨S²⟩_in_ωB97M-V": 0.753}], "notes_on_the_results": {"doubts": ["ωB97M-V's reaction energy is 95 kJ/mol below CCSD(T)'s 255 (both electronic), so the main value is unsure.", "The reaction energy by ωB97M(2) lies 58 kJ/mol outside the range of ωB97M-V, PBE0-D3(BJ) and r²SCAN-D4. Either side may be wrong, as where one determinant describes a species badly.", "In ωB97M-V, Co(CO)3(NO) is a mixture of spins (⟨S²⟩ is 0.51, against 0.00 for a pure singlet), and its energy isn't corrected for that.", "The DFT code warned of Co(CO)3(NO) in r²SCAN-D4 (changed spin), so that method's value is less sure.", "CCSD(T) is unsure for Co(CO)3(NO), whose T1 diagnostic is 0.048.", "The DFT code warned of Co(CO)3(NO) in CCSD(T) (failed full ci check, reference not lowest), so that method's value is less sure."]}, "run_times": ["search over shapes, conformers and spins, with the learned potential OrbMol-v2, 3 runs (2 to 9 atoms): 11 to 53 s each on 4 vCPUs (AMD EPYC).", "PBE0-D3(BJ) relaxations and vibrations, in the DFT code, 3 runs (2 to 9 atoms): 6 to 773 s each on 4 vCPUs (AMD EPYC).", "single points in four functionals, with PBE0's charges and bond orders, in the DFT code, 3 runs (2 to 9 atoms): 8 to 286 s each on 4 vCPUs (AMD EPYC).", "CCSD(T) in a triple-zeta basis, and MP2 in a quadruple-zeta one, in the DFT code, 3 runs (7 to 9 atoms): 985 to 1,223 s each on 16 vCPUs (AMD EPYC, Intel Xeon).", "CCSD(T) in a triple-zeta basis, and MP2 in a quadruple-zeta one, in the DFT code, in which at least one calculation stopped for want of memory (7 atoms): 289 s on 8 vCPUs (AMD EPYC).", "CCSD(T) in a triple-zeta basis, and MP2 in a quadruple-zeta one, in the DFT code (2 atoms): 4 s on 4 vCPUs (AMD EPYC).", "PBE0-D3(BJ) single points of the two unrelaxed fragments, in the DFT code (7 atoms): 22 s on 4 vCPUs (AMD EPYC)."]}